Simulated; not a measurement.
{"property": "adsorption energy", "adsorbate": "AlMe2Cl", "adsorbate_name": "chlorodimethylaluminium", "adsorbate_formula": "C2H6AlCl", "surface": "bare NiO(100)", "series": ["Adsorption of the methylaluminium chlorides on bare NiO(100), changing the number of Cl", "Adsorption of compounds of Al on bare NiO(100), changing the ligands", "Adsorption of AlMe2Cl on bare oxides, changing the oxide"], "definition": "The energy of the slab with one adsorbate, less those of the relaxed clean slab and the free adsorbate, so that a negative one means binding. It has no zero-point, thermal or spin–orbit term.", "method": "Plane-wave PAW DFT, with a dipole correction and Gaussian smearing of 0.01 eV, extrapolated to none. r²SCAN+rVV10 relaxed the slabs at a cutoff of 570 eV with the Γ point. rev-vdW-DF2, RPBE-D3 and HSE06-D3 are self-consistent single points on those structures, at 510 eV. D3 is the dftd3 library's, with zero damping for RPBE and Becke–Johnson damping for HSE06. The free adsorbate is in a box, at Γ, relaxed from a conformer that the learned potential OrbMol chose. The DFT code's cutoffs are the middle of a smooth edge, and its single points have its search for lower electronic states. Its runs with the adsorbate are spin-polarised, with a free moment.", "slab": "The slab was cut from the bulk crystal, with 3 planes, of which the lowest is held. Its (111) planes of Ni have opposed moments, and the lattice is cubic, at that state's relaxed volume. Its back is bare and relaxed. Its cell has 48 Ni and 48 O, and one adsorbate on one side, which is 0.73 per nm².", "search": "The learned potential PET-MAD with D3, the learned potential PET-OMat with D3 and another learned potential proposed poses from 320 starts and 96 further moves. DFT took a few steps in 10 trials, and went on to relax 4. The search was for the whole molecule, and didn't look for its reactions, whose products may lie much lower. Starts were put in contact, so a barrier may lie between the gas and a structure here.", "known_errors": "Against 25 measured energies of small molecules on bare MgO, TiO₂ and ZnO, r²SCAN+rVV10 passed our check. It missed them by 0.12 eV on average (20% of their mean), always binding too strongly, and changes between like cases by 0.08 eV (23%). The other methods' errors in the energies were 9% in rev-vdW-DF2, 17% in RPBE-D3, 24% in HSE06-D3 and 19% in ωB97M-V. None of those adsorbates had Al or Cl, so this case counts as unchecked. In 76 adsorptions of molecules on silicon and, less often, its oxide and nitride, mostly weak ones, the mean differences from our values corrected to CCSD(T) were 8% (0.05 eV) for r²SCAN+rVV10, 10% for rev-vdW-DF2, 12% for ωB97M-V, 15% for RPBE-D3 and 17% for HSE06-D3. In 70 random cases, two searches that were at least as thorough as this one differed by over 0.05 eV in five (by up to 1.2 eV, or about 50%), and in a sixth only one of them found a minimum with the molecule whole. So a lower structure is missed in a few per cent or more. In 25 cases, 1.3 to 2 times the area moved the energy by 0.02 eV on average (1%), and 0.19 at most. In 27 cases on nine crystalline faces, a slab half as thick again moved it by 0.01 eV on average (1%) and 0.08 at most, but on rutile TiO₂(110) the thickness moved it by up to 0.3 eV (12%).", "notes": ["No Hubbard U is applied to Ni.", "The energies count from a single molecule, but its vapour can be largely dimers or larger clusters, from which it would bind less strongly."], "adsorption_energy_eV": {"r²SCAN+rVV10": -2.59, "rev-vdW-DF2": -2.21, "RPBE-D3": -2.2, "HSE06-D3": -2.59}, "agreement": "The 4 functionals agree on the sign. They span 0.39 eV, or 15% of r²SCAN+rVV10's value.", "the_same_from_half_of_[AlMe2Cl]2_eV": {"r²SCAN+rVV10": -1.87, "rev-vdW-DF2": -1.57, "RPBE-D3": -1.62, "HSE06-D3": -1.88}, "log10_of_the_desorption_rate_per_s": {"about": "Only an estimate, which takes the binding energy for the barrier. Its prefactor of 1e16 per second is assumed, and could be off by two or three powers of ten. Each 0.1 eV of error in the energy is about another, and r²SCAN+rVV10 mostly binds too strongly, so the true rate is probably higher, and may lie outside the range. A reaction may come first.", "150 °C": {"r²SCAN+rVV10": -15, "range_over_the_functionals": [-15, -10]}, "300 °C": {"r²SCAN+rVV10": -7, "range_over_the_functionals": [-7, -3]}}, "in_r²SCAN+rVV10": {"geometry": {"about": "A bond here is a distance within 0.4 Å of the sum of two covalent radii, or 0.3 Å with H.", "binding": "Its Al is bonded to 1 Ni and 1 O of the surface; its Cl is bonded to 1 Ni of the surface; 1 of its C is bonded to 1 Ni of the surface.", "bonds_to_the_surface": {"adsorbate Al (which had bonds to 2 C and 1 Cl) to surface O (which had bonds to 5 Ni)": {"ang": [1.82], "bond_index_ICOBI": [0.57]}, "adsorbate Al (which had bonds to 2 C and 1 Cl) to surface Ni (which had bonds to 5 O)": {"ang": [2.62], "bond_index_ICOBI": [0.07]}, "adsorbate Cl (which had bonds to 1 Al) to surface Ni (which had bonds to 5 O)": {"ang": [2.45], "bond_index_ICOBI": [0.2]}, "adsorbate C (which had bonds to 1 Al and 3 H) to surface Ni (which had bonds to 5 O)": {"ang": [2.35], "bond_index_ICOBI": [0.14]}}, "height_of_its_lowest_Al_over_the_outermost_Ni_and_O_ang": 1.97, "its_most_changed_bonds_free_and_adsorbed_ang": {"Al–Cl": [[2.112, 2.214]], "Al–C": [[1.937, 2.001], [1.937, 1.962]], "C–H": [[1.091, 1.101], [1.093, 1.101], [1.091, 1.096], [1.094, 1.093]]}, "angles_free_and_adsorbed_deg": {"at its bonded Al": [[116.4, 116.5, 127.1], [105.1, 110.5, 116.8]]}, "largest_move_in_the_slab_but_for_H_ang": {"O": 0.19}, "shortest_distance_to_its_periodic_images_ang": 7.22}, "parts_of_the_energy_eV": {"straining_the_slab": 0.39, "straining_the_adsorbate": 0.77, "joining_the_two_in_those_shapes": -3.75}, "rVV10's_term_within_the_whole_eV": -0.49, "bader_charges_e": {"net_on_the_adsorbate's_atoms": 0.17, "at_its_closest_bonds_before_and_after": {"surface O (which had bonds to 5 Ni)": [-1.25, -1.46], "adsorbate Al (which had bonds to 2 C and 1 Cl)": [2.36, 2.44], "adsorbate Cl (which had bonds to 1 Al)": [-0.85, -0.79], "adsorbate C (which had bonds to 1 Al and 3 H)": [-0.77, -0.75]}}, "dipole_of_the_free_adsorbate_debye": 2.09, "shift_of_the_vacuum_level_on_adsorption_eV": 0.3, "moments_muB": {"free_adsorbate": 0.0, "clean_slab": 0.0, "slab_with_the_adsorbate": 0.0, "of_which_on_the_adsorbate_by_hirshfeld": -0.07, "sum_of_the_slab's_atoms'_sizes_clean_and_covered": [77.9, 78.0]}, "structure": {"about": "In Å, from the slab's nearest atom, with z along the outward normal.", "cell_ang": [[11.737, 0.0, 0.0], [0.0, 11.737, 0.0], [0.0, 0.0, 25.0]], "adsorbate": ["Al 0.24 0.29 1.78", "C -1.51 0.60 2.62", "H -2.20 -0.24 2.54", "H -2.05 1.47 2.22", "H -1.36 0.81 3.69", "C 1.51 1.76 2.23", "H 1.74 1.32 3.22", "H 0.95 2.68 2.41", "H 2.50 2.03 1.85", "Cl 1.29 -1.58 2.33"], "nearest_atoms_of_the_slab": ["O 0.00 0.00 0.00", "Ni 1.57 1.53 -0.11", "O 3.00 2.97 -0.23", "Ni 1.55 -1.54 -0.10", "Ni -1.51 1.50 -0.18", "O 0.01 2.95 -0.21", "O -2.92 -0.02 -0.21", "Ni 4.44 1.46 -0.21", "O 2.99 0.00 -0.20", "O -2.92 2.94 -0.19", "Ni -1.49 -1.52 -0.20", "O 0.00 -2.96 -0.23", "Ni 1.49 4.41 -0.21", "O 2.99 -2.97 -0.22", "Ni -4.39 1.46 -0.21", "Ni 4.44 4.41 -0.21", "Ni -4.39 -1.48 -0.21", "Ni 1.49 -4.41 -0.20", "Ni -1.44 4.41 -0.21"]}}, "orbital_levels_from_the_vacuum_eV": {"about": "A thin slab's edges differ from a thick crystal's, and may be those of either face. An empty level within 1.2 eV of the vacuum is left out.", "r²SCAN+rVV10": {"clean_slab_over_the_whole_zone": {"highest_filled": -4.78, "lowest_empty": -2.9}, "free_adsorbate": {"highest_filled": -6.88}, "with_the_adsorbate_on_the_mesh": {"highest_filled": -5.05, "lowest_empty": -3.22, "shares_of_those_on_the_adsorbate": [0.0, 0.01]}}, "HSE06": {"clean_slab_over_the_whole_zone": {"highest_filled": -5.59, "lowest_empty": -2.0}, "free_adsorbate": {"highest_filled": -7.51}, "with_the_adsorbate_on_the_mesh": {"highest_filled": -5.98, "lowest_empty": -2.32, "shares_of_those_on_the_adsorbate": [0.0, 0.04]}}}, "runs_below": "They are those on the slab with its adsorbate, and any that ran out of memory. The references' had like inputs, and are left out with their warnings. The first steps were stopped after six on purpose, which the DFT code can call a failure.", "run_times": ["relaxations with a learned potential, and not DFT (106 atoms): 25 s on one shared H100.", "search for poses with the learned potential PET-MAD-S 1.6.0 and D3 (106 atoms): 1,615 s on 16 vCPUs (AMD EPYC).", "search for poses with the learned potential PET-OMat-S 1.0.0 and D3 (106 atoms): 798 s on 16 vCPUs (Intel Xeon).", "r²SCAN+rVV10 first steps from several poses in the DFT code, 3 runs (106 atoms): 613 to 1,408 s each on 8 vCPUs (AMD EPYC).", "r²SCAN+rVV10 relaxation, 4 runs (106 atoms): 227 to 941 s each on 8 vCPUs (AMD EPYC).", "r²SCAN+rVV10 single point (106 atoms): 677 s on 8 vCPUs (AMD EPYC).", "rev-vdW-DF2 and RPBE single points (106 atoms): 318 s on 8 vCPUs (AMD EPYC).", "HSE06 single point (106 atoms): 30 s on one H200.", "run in the DFT code that needed more memory: 62 s on 8 vCPUs (AMD EPYC)."]}